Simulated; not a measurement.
{"series": "Dopants on 2.08% of the Ge sites of Si₃Ge (2.5×10²⁰ cm⁻³)", "what_changes": "the dopant", "about": "These values are gathered from the members' own records, and the series may have further members that aren't given here. A pair of members is compared in the methods that have both. The methods disagree on it if two put it in opposite orders, each by more than any stated margin, and it's otherwise too close to tell if one is within that margin. Signs are counted likewise. A percentage is null where the mean size is within the margin. Agreement between methods doesn't show that they're right.", "quantities": [{"quantity": "free electrons for each dopant, with holes negative", "methods_and_checks": ["Plane-wave PAW calculations in VASP 6.6.1 (our patched build) of ordered supercells with the undoped lattice, on r²SCAN's structures (with rVV10 in a layered host), with no spin–orbit coupling. Our own script unfolds their bands onto the host's."], "members": [{"member": "B", "r²SCAN": -1.0, "TASK": -1.0, "LAK": -1.0}, {"member": "C", "r²SCAN": 0.0, "TASK": 0.0, "LAK": 0.0}, {"member": "N", "note": "It lowers its site's symmetry to the point group m. Another site or form lies close, and the other methods might prefer it. In r²SCAN, TASK and LAK it has a moment. In r²SCAN, TASK and LAK other states lie between the host's edges, so the cell's own gap is narrower.", "r²SCAN": 0.0, "TASK": 0.0, "LAK": 0.0}, {"member": "Al", "r²SCAN": -1.0, "TASK": -1.0, "LAK": -1.0}, {"member": "P", "r²SCAN": 1.0, "TASK": 1.0, "LAK": 1.0}, {"member": "Ga", "r²SCAN": -1.0, "TASK": -1.0, "LAK": -1.0}, {"member": "As", "r²SCAN": 1.0, "TASK": 1.0, "LAK": 1.0}, {"member": "In", "r²SCAN": -1.0, "TASK": -1.0, "LAK": -1.0}, {"member": "Sn", "r²SCAN": 0.0, "TASK": 0.0, "LAK": 0.0}, {"member": "Sb", "r²SCAN": 1.0, "TASK": 1.0, "LAK": 1.0}, {"member": "Te", "note": "In TASK and LAK its carriers are neither clearly free nor clearly bound. In r²SCAN its effect on the Fermi level is uncertain. In TASK and LAK a band edge isn't well defined. In r²SCAN it mixes so much with the band that its mass is rough.", "r²SCAN": 2.0}, {"member": "Bi", "r²SCAN": 1.0, "TASK": 1.0, "LAK": 1.0}], "agreement": {"margin": 0.15, "all methods": {"on_each_member's_sign": {"agree": 8, "disagree": 0, "too_close_to_tell": 3}, "on_each_pair's_order": {"agree": 40, "disagree": 0, "too_close_to_tell": 15}}, "TASK against r²SCAN": {"on_each_member's_sign": {"agree": 8, "disagree": 0, "too_close_to_tell": 3}, "on_each_pair's_order": {"agree": 40, "disagree": 0, "too_close_to_tell": 15}, "mean_difference": 0.0, "mean_absolute_difference_as_percent_of_the_mean_size": 0.0, "mean_absolute_difference_in_changes_between_members_as_percent_of_their_mean_size": 0.0}, "LAK against r²SCAN": {"on_each_member's_sign": {"agree": 8, "disagree": 0, "too_close_to_tell": 3}, "on_each_pair's_order": {"agree": 40, "disagree": 0, "too_close_to_tell": 15}, "mean_difference": 0.0, "mean_absolute_difference_as_percent_of_the_mean_size": 0.0, "mean_absolute_difference_in_changes_between_members_as_percent_of_their_mean_size": 0.0}}}, {"quantity": "the change in the gap between the host's band edges, at the undoped lattice, in eV", "methods_and_checks": ["Plane-wave PAW calculations in VASP 6.6.1 (our patched build) of ordered supercells with the undoped lattice, on r²SCAN's structures (with rVV10 in a layered host), with no spin–orbit coupling. Our own script unfolds their bands onto the host's. None of these functionals has the carriers' dynamical screening, which narrows a real doped crystal's gap, and only the hybrid has part of their exchange. The gap's narrowing by carriers missed our check: for Si in β-Ga₂O₃ and Zn in GaAs, HSE06 gave only about 12% of that inferred from measurements, and the meta-GGAs about 5%. For 11 isovalent dopants in tetrahedral hosts and In₂O₃, HSE06's change of gap, with the lattice free, always had the measured sign, and a median error of 0.02 eV, or 18% (15 to 34% in the meta-GGAs). It missed our check on the differences between one host's dopants. The array's shape matters. For 147 dopants in two shapes of cell, scaled to one concentration, r²SCAN's change of gap differed by a median of 0.012 eV (28% of it), and for one in ten by over 0.04 eV, or more than its own size. The edges are the host's own, at Γ and at M, and each is the mean of any states that the dopant splits, at one k-point of the cell. Its own states, a split-off one or another valley may lie further into the gap."], "members": [{"member": "B", "r²SCAN": 0.0, "TASK": -0.002, "LAK": -0.002}, {"member": "C", "r²SCAN": 0.006, "TASK": 0.006, "LAK": 0.003}, {"member": "N", "note": "It lowers its site's symmetry to the point group m. Another site or form lies close, and the other methods might prefer it. In r²SCAN, TASK and LAK it has a moment. In r²SCAN, TASK and LAK other states lie between the host's edges, so the cell's own gap is narrower.", "r²SCAN": -0.01, "TASK": -0.006, "LAK": -0.022}, {"member": "Al", "r²SCAN": -0.027, "TASK": -0.03, "LAK": -0.033}, {"member": "P", "r²SCAN": -0.021, "TASK": -0.03, "LAK": -0.024}, {"member": "Ga", "r²SCAN": -0.033, "TASK": -0.037, "LAK": -0.039}, {"member": "As", "r²SCAN": -0.037, "TASK": -0.05, "LAK": -0.043}, {"member": "In", "r²SCAN": -0.076, "TASK": -0.084, "LAK": -0.09}, {"member": "Sn", "r²SCAN": -0.011, "TASK": -0.014, "LAK": -0.012}, {"member": "Sb", "r²SCAN": -0.034, "TASK": -0.05, "LAK": -0.038}, {"member": "Te", "note": "In TASK and LAK its carriers are neither clearly free nor clearly bound. In r²SCAN its effect on the Fermi level is uncertain. In TASK and LAK a band edge isn't well defined. In r²SCAN it mixes so much with the band that its mass is rough.", "r²SCAN": -0.148}, {"member": "Bi", "r²SCAN": -0.078, "TASK": -0.105, "LAK": -0.096}], "agreement": {"margin": 0.01, "all methods": {"on_each_member's_sign": {"agree": 8, "disagree": 0, "too_close_to_tell": 3}, "on_each_pair's_order": {"agree": 40, "disagree": 0, "too_close_to_tell": 15}}, "TASK against r²SCAN": {"on_each_member's_sign": {"agree": 8, "disagree": 0, "too_close_to_tell": 3}, "on_each_pair's_order": {"agree": 42, "disagree": 0, "too_close_to_tell": 13}, "mean_difference": -0.00736, "mean_absolute_difference_as_percent_of_the_mean_size": 26.7, "mean_absolute_difference_in_changes_between_members_as_percent_of_their_mean_size": 31.2}, "LAK against r²SCAN": {"on_each_member's_sign": {"agree": 8, "disagree": 0, "too_close_to_tell": 3}, "on_each_pair's_order": {"agree": 41, "disagree": 0, "too_close_to_tell": 14}, "mean_difference": -0.00682, "mean_absolute_difference_as_percent_of_the_mean_size": 22.5, "mean_absolute_difference_in_changes_between_members_as_percent_of_their_mean_size": 19.5}}}, {"quantity": "the change in the gap once the lattice is free, in eV", "methods_and_checks": ["Plane-wave PAW calculations in VASP 6.6.1 (our patched build) of ordered supercells with the undoped lattice, on r²SCAN's structures (with rVV10 in a layered host), with no spin–orbit coupling. Our own script unfolds their bands onto the host's. None of these functionals has the carriers' dynamical screening, which narrows a real doped crystal's gap, and only the hybrid has part of their exchange. The gap's narrowing by carriers missed our check: for Si in β-Ga₂O₃ and Zn in GaAs, HSE06 gave only about 12% of that inferred from measurements, and the meta-GGAs about 5%. For 11 isovalent dopants in tetrahedral hosts and In₂O₃, HSE06's change of gap, with the lattice free, always had the measured sign, and a median error of 0.02 eV, or 18% (15 to 34% in the meta-GGAs). It missed our check on the differences between one host's dopants. The array's shape matters. For 147 dopants in two shapes of cell, scaled to one concentration, r²SCAN's change of gap differed by a median of 0.012 eV (28% of it), and for one in ten by over 0.04 eV, or more than its own size. The edges are the host's own, at Γ and at M, and each is the mean of any states that the dopant splits, at one k-point of the cell. Its own states, a split-off one or another valley may lie further into the gap. To that is added the undoped host's change of gap, in r²SCAN, under the strain that would free the doped cell."], "members": [{"member": "B", "r²SCAN": -0.013, "TASK": -0.015, "LAK": -0.015}, {"member": "C", "r²SCAN": -0.007, "TASK": -0.007, "LAK": -0.01}, {"member": "N", "note": "It lowers its site's symmetry to the point group m. Another site or form lies close, and the other methods might prefer it. In r²SCAN, TASK and LAK it has a moment. In r²SCAN, TASK and LAK other states lie between the host's edges, so the cell's own gap is narrower.", "r²SCAN": -0.02, "TASK": -0.017, "LAK": -0.033}, {"member": "Al", "r²SCAN": -0.03, "TASK": -0.032, "LAK": -0.036}, {"member": "Ga", "r²SCAN": -0.037, "TASK": -0.041, "LAK": -0.043}, {"member": "In", "r²SCAN": -0.078, "TASK": -0.085, "LAK": -0.092}, {"member": "Sn", "r²SCAN": -0.006, "TASK": -0.009, "LAK": -0.007}], "agreement": {"margin": 0.01, "all methods": {"on_each_member's_sign": {"agree": 5, "disagree": 0, "too_close_to_tell": 2}, "on_each_pair's_order": {"agree": 12, "disagree": 0, "too_close_to_tell": 9}}, "TASK against r²SCAN": {"on_each_member's_sign": {"agree": 5, "disagree": 0, "too_close_to_tell": 2}, "on_each_pair's_order": {"agree": 13, "disagree": 0, "too_close_to_tell": 8}, "mean_difference": -0.00214, "mean_absolute_difference_as_percent_of_the_mean_size": 11.0, "mean_absolute_difference_in_changes_between_members_as_percent_of_their_mean_size": 13.3}, "LAK against r²SCAN": {"on_each_member's_sign": {"agree": 5, "disagree": 0, "too_close_to_tell": 2}, "on_each_pair's_order": {"agree": 14, "disagree": 0, "too_close_to_tell": 7}, "mean_difference": -0.00643, "mean_absolute_difference_as_percent_of_the_mean_size": 23.6, "mean_absolute_difference_in_changes_between_members_as_percent_of_their_mean_size": 21.8}}}, {"quantity": "the Fermi level's depth into the valence band, in eV", "methods_and_checks": ["Plane-wave PAW calculations in VASP 6.6.1 (our patched build) of ordered supercells with the undoped lattice, on r²SCAN's structures (with rVV10 in a layered host), with no spin–orbit coupling. Our own script unfolds their bands onto the host's. The rise of the absorption edge, or of the Fermi level over the valence edge, missed our check: for 10 donors in oxides and GaN, HSE06's was always above the measured one, by a median of 0.24 eV, or 82%, and the meta-GGAs' by 0.23 to 0.29 eV. It had the right order in 39 of the 41 pairs of one lab's samples that differ by over 0.05 eV. Between two shapes of cell, for 120 donors and acceptors in r²SCAN, the dopant's effect on the Fermi level differed by a median of 0.006 eV (2% of its depth), and for one in ten by over 0.04 eV (9%). Its effect on the mass differed by under 4% of the mass for nine in ten."], "members": [{"member": "B", "r²SCAN": 0.145, "TASK": 0.162, "LAK": 0.14}, {"member": "Al", "r²SCAN": 0.155, "TASK": 0.171, "LAK": 0.151}, {"member": "Ga", "r²SCAN": 0.156, "TASK": 0.172, "LAK": 0.152}, {"member": "In", "r²SCAN": 0.171, "TASK": 0.187, "LAK": 0.168}], "agreement": {"margin": 0.03, "all methods": {"on_each_member's_sign": {"agree": 4, "disagree": 0}, "on_each_pair's_order": {"agree": 0, "disagree": 0, "too_close_to_tell": 6}}, "TASK against r²SCAN": {"on_each_member's_sign": {"agree": 4, "disagree": 0}, "on_each_pair's_order": {"agree": 0, "disagree": 0, "too_close_to_tell": 6}, "mean_difference": 0.0163, "mean_absolute_difference_as_percent_of_the_mean_size": 10.4, "mean_absolute_difference_in_changes_between_members_as_percent_of_their_mean_size": null}, "LAK against r²SCAN": {"on_each_member's_sign": {"agree": 4, "disagree": 0}, "on_each_pair's_order": {"agree": 0, "disagree": 0, "too_close_to_tell": 6}, "mean_difference": -0.004, "mean_absolute_difference_as_percent_of_the_mean_size": 2.6, "mean_absolute_difference_in_changes_between_members_as_percent_of_their_mean_size": null}}}, {"quantity": "the holes' optical mass, in free electron masses", "methods_and_checks": ["Plane-wave PAW calculations in VASP 6.6.1 (our patched build) of ordered supercells with the undoped lattice, on r²SCAN's structures (with rVV10 in a layered host), with no spin–orbit coupling. Our own script unfolds their bands onto the host's. The masses missed our check against measured plasma energies: for 10 pairs of host and dopant, HSE06's median error was 32%, and the meta-GGAs' 19 to 34%. In HSE06, Mo in In₂O₃ got no mass, and counts as a miss. P in Ge was within 1%, Sn in In₂O₃ about 10% too light, C in GaAs 45% too heavy, and Nb in SrTiO₃ 65% too light. Two labs' masses for Al in ZnO themselves differ by a factor of 1.8. Between two shapes of cell, for 120 donors and acceptors in r²SCAN, the dopant's effect on the Fermi level differed by a median of 0.006 eV (2% of its depth), and for one in ten by over 0.04 eV (9%). Its effect on the mass differed by under 4% of the mass for nine in ten."], "members": [{"member": "B", "r²SCAN": 0.313, "TASK": 0.282, "LAK": 0.327}, {"member": "Al", "r²SCAN": 0.317, "TASK": 0.287, "LAK": 0.332}, {"member": "Ga", "r²SCAN": 0.315, "TASK": 0.285, "LAK": 0.33}, {"member": "In", "r²SCAN": 0.327, "TASK": 0.296, "LAK": 0.348}], "agreement": {"margin": 0.02, "all methods": {"on_each_member's_sign": {"agree": 4, "disagree": 0}, "on_each_pair's_order": {"agree": 0, "disagree": 0, "too_close_to_tell": 6}}, "TASK against r²SCAN": {"on_each_member's_sign": {"agree": 4, "disagree": 0}, "on_each_pair's_order": {"agree": 0, "disagree": 0, "too_close_to_tell": 6}, "mean_difference": -0.0305, "mean_absolute_difference_as_percent_of_the_mean_size": 9.6, "mean_absolute_difference_in_changes_between_members_as_percent_of_their_mean_size": null}, "LAK against r²SCAN": {"on_each_member's_sign": {"agree": 4, "disagree": 0}, "on_each_pair's_order": {"agree": 0, "disagree": 0, "too_close_to_tell": 6}, "mean_difference": 0.0163, "mean_absolute_difference_as_percent_of_the_mean_size": 5.1, "mean_absolute_difference_in_changes_between_members_as_percent_of_their_mean_size": null}}}, {"quantity": "the holes' optical mass over that of the undoped host's rigid bands with as many, less one, in %", "methods_and_checks": ["Plane-wave PAW calculations in VASP 6.6.1 (our patched build) of ordered supercells with the undoped lattice, on r²SCAN's structures (with rVV10 in a layered host), with no spin–orbit coupling. Our own script unfolds their bands onto the host's. Between two shapes of cell, for 120 donors and acceptors in r²SCAN, the dopant's effect on the Fermi level differed by a median of 0.006 eV (2% of its depth), and for one in ten by over 0.04 eV (9%). Its effect on the mass differed by under 4% of the mass for nine in ten."], "members": [{"member": "B", "r²SCAN": 1.0, "TASK": 1.0, "LAK": 1.0}, {"member": "Al", "r²SCAN": 2.0, "TASK": 2.0, "LAK": 2.0}, {"member": "Ga", "r²SCAN": 1.0, "TASK": 1.0, "LAK": 2.0}, {"member": "In", "r²SCAN": 5.0, "TASK": 6.0, "LAK": 7.0}], "agreement": {"margin": 8.0, "all methods": {"on_each_member's_sign": {"agree": 0, "disagree": 0, "too_close_to_tell": 4}, "on_each_pair's_order": {"agree": 0, "disagree": 0, "too_close_to_tell": 6}}, "TASK against r²SCAN": {"on_each_member's_sign": {"agree": 0, "disagree": 0, "too_close_to_tell": 4}, "on_each_pair's_order": {"agree": 0, "disagree": 0, "too_close_to_tell": 6}, "mean_difference": 0.25, "mean_absolute_difference_as_percent_of_the_mean_size": null, "mean_absolute_difference_in_changes_between_members_as_percent_of_their_mean_size": null}, "LAK against r²SCAN": {"on_each_member's_sign": {"agree": 0, "disagree": 0, "too_close_to_tell": 4}, "on_each_pair's_order": {"agree": 0, "disagree": 0, "too_close_to_tell": 6}, "mean_difference": 0.75, "mean_absolute_difference_as_percent_of_the_mean_size": null, "mean_absolute_difference_in_changes_between_members_as_percent_of_their_mean_size": null}}}, {"quantity": "the lattice's mean linear strain over the dopants' density, in Å³", "methods_and_checks": ["r²SCAN in VASP 6.6.1 (our patched build): the stress of an ordered supercell, relaxed at the undoped lattice, over the host's stiffness. Against measured lattices, for 17 dopants in Si, Ge, diamond, GaAs, GaSb and two oxides, the median error in the strain over the dopants' density was 0.25 Å³, or 9%, with every sign right, which passed our check. In those oxides, Nb's in SrTiO₃ was 1% too large, and Sn's in In₂O₃ 37% too small. It has no layered host."], "members": [{"member": "B", "r²SCAN": -7.05}, {"member": "C", "r²SCAN": -9.3}, {"member": "N", "note": "It lowers its site's symmetry to the point group m. Another site or form lies close, and the other methods might prefer it. In r²SCAN, TASK and LAK it has a moment. In r²SCAN, TASK and LAK other states lie between the host's edges, so the cell's own gap is narrower.", "r²SCAN": -6.96}, {"member": "Al", "r²SCAN": 1.07}, {"member": "Ga", "r²SCAN": 0.15}, {"member": "In", "r²SCAN": 3.28}, {"member": "Sn", "r²SCAN": 3.31}]}, {"quantity": "the scattering potential for holes, in eV Å³", "methods_and_checks": ["Plane-wave PAW calculations in VASP 6.6.1 (our patched build) of ordered supercells with the undoped lattice, on r²SCAN's structures (with rVV10 in a layered host), with no spin–orbit coupling. Our own script unfolds their bands onto the host's. The array folds host states near the valence edge onto each other, and the dopant's self-consistent potential mixes them. The scattering potential is the root-mean-square matrix element between those that first become nearly level, about 0.08 eV from the edge and 0.40 Å⁻¹ apart, times the cell's volume. Where a second band is nearly level at the same wavevector, the mean includes the element with it too, which may be zero by symmetry. In the Born approximation the rate of scattering between them goes as its square. It isn't a mobility, and says nothing of scattering between other states. It's left out where the dopant mixes them strongly with further levels. It hasn't been checked against measurements."], "members": [{"member": "B", "r²SCAN": 53.0, "TASK": 65.0, "LAK": 62.0}, {"member": "Al", "r²SCAN": 200.0, "TASK": 220.0, "LAK": 220.0}, {"member": "Ga", "r²SCAN": 200.0, "TASK": 220.0, "LAK": 220.0}, {"member": "In", "r²SCAN": 340.0, "TASK": 370.0, "LAK": 370.0}], "agreement": {"margin": 10.0, "all methods": {"on_each_member's_sign": {"agree": 4, "disagree": 0}, "on_each_pair's_order": {"agree": 5, "disagree": 0, "too_close_to_tell": 1}}, "TASK against r²SCAN": {"on_each_member's_sign": {"agree": 4, "disagree": 0}, "on_each_pair's_order": {"agree": 5, "disagree": 0, "too_close_to_tell": 1}, "mean_difference": 20.5, "mean_absolute_difference_as_percent_of_the_mean_size": 10.3, "mean_absolute_difference_in_changes_between_members_as_percent_of_their_mean_size": 6.3}, "LAK against r²SCAN": {"on_each_member's_sign": {"agree": 4, "disagree": 0}, "on_each_pair's_order": {"agree": 5, "disagree": 0, "too_close_to_tell": 1}, "mean_difference": 19.8, "mean_absolute_difference_as_percent_of_the_mean_size": 10.0, "mean_absolute_difference_in_changes_between_members_as_percent_of_their_mean_size": 7.3}}}, {"quantity": "the gap between the cell's own filled and empty bands, at the undoped lattice, in eV", "methods_and_checks": ["Plane-wave PAW calculations in VASP 6.6.1 (our patched build) of ordered supercells with the undoped lattice, on r²SCAN's structures (with rVV10 in a layered host), with no spin–orbit coupling. Our own script unfolds their bands onto the host's. It's over the k-points that were run, and counts the dopant's own bands. It's negative where they overlap, and isn't given where the carriers are clearly free or a band is partly filled."], "members": [{"member": "C", "r²SCAN": 0.558, "TASK": 0.763, "LAK": 0.932}, {"member": "N", "note": "It lowers its site's symmetry to the point group m. Another site or form lies close, and the other methods might prefer it. In r²SCAN, TASK and LAK it has a moment. In r²SCAN, TASK and LAK other states lie between the host's edges, so the cell's own gap is narrower.", "r²SCAN": 0.447, "TASK": 0.649, "LAK": 0.797}, {"member": "Sn", "r²SCAN": 0.542, "TASK": 0.743, "LAK": 0.917}, {"member": "Te", "note": "In TASK and LAK its carriers are neither clearly free nor clearly bound. In r²SCAN its effect on the Fermi level is uncertain. In TASK and LAK a band edge isn't well defined. In r²SCAN it mixes so much with the band that its mass is rough.", "TASK": 0.07}], "agreement": {"margin": 0.01, "all methods": {"on_each_member's_sign": {"agree": 3, "disagree": 0}, "on_each_pair's_order": {"agree": 3, "disagree": 0}}, "r²SCAN against TASK": {"on_each_member's_sign": {"agree": 3, "disagree": 0}, "on_each_pair's_order": {"agree": 3, "disagree": 0}, "mean_difference": -0.203, "mean_absolute_difference_as_percent_of_the_mean_size": 28.2, "mean_absolute_difference_in_changes_between_members_as_percent_of_their_mean_size": 3.5}, "LAK against TASK": {"on_each_member's_sign": {"agree": 3, "disagree": 0}, "on_each_pair's_order": {"agree": 3, "disagree": 0}, "mean_difference": 0.164, "mean_absolute_difference_as_percent_of_the_mean_size": 22.8, "mean_absolute_difference_in_changes_between_members_as_percent_of_their_mean_size": 22.8}}}, {"quantity": "the scattering potential for electrons, in eV Å³", "methods_and_checks": ["Plane-wave PAW calculations in VASP 6.6.1 (our patched build) of ordered supercells with the undoped lattice, on r²SCAN's structures (with rVV10 in a layered host), with no spin–orbit coupling. Our own script unfolds their bands onto the host's. The array folds host states near the conduction edge onto each other, and the dopant's self-consistent potential mixes them. The scattering potential is the root-mean-square matrix element between those that first become nearly level, about 0.18 eV from the edge and 0.38 Å⁻¹ apart, times the cell's volume. Where a second band is nearly level at the same wavevector, the mean includes the element with it too, which may be zero by symmetry. In the Born approximation the rate of scattering between them goes as its square. It isn't a mobility, and says nothing of scattering between other states. It's left out where the dopant mixes them strongly with further levels. It hasn't been checked against measurements."], "members": [{"member": "C", "r²SCAN": 97.0, "TASK": 130.0, "LAK": 94.0}, {"member": "P", "r²SCAN": 54.0, "TASK": 69.0, "LAK": 56.0}, {"member": "As", "r²SCAN": 75.0, "TASK": 97.0, "LAK": 81.0}, {"member": "Sn", "r²SCAN": 17.0, "TASK": 20.0, "LAK": 16.0}, {"member": "Sb", "r²SCAN": 13.0, "TASK": 25.0, "LAK": 16.0}, {"member": "Bi", "r²SCAN": 82.0, "TASK": 140.0, "LAK": 110.0}], "agreement": {"margin": 10.0, "all methods": {"on_each_member's_sign": {"agree": 6, "disagree": 0}, "on_each_pair's_order": {"agree": 12, "disagree": 1, "too_close_to_tell": 2}}, "TASK against r²SCAN": {"on_each_member's_sign": {"agree": 6, "disagree": 0}, "on_each_pair's_order": {"agree": 12, "disagree": 0, "too_close_to_tell": 3}, "mean_difference": 23.8, "mean_absolute_difference_as_percent_of_the_mean_size": 42.3, "mean_absolute_difference_in_changes_between_members_as_percent_of_their_mean_size": 54.2}, "LAK against r²SCAN": {"on_each_member's_sign": {"agree": 6, "disagree": 0}, "on_each_pair's_order": {"agree": 12, "disagree": 1, "too_close_to_tell": 2}, "mean_difference": 5.83, "mean_absolute_difference_as_percent_of_the_mean_size": 12.7, "mean_absolute_difference_in_changes_between_members_as_percent_of_their_mean_size": 27.8}}}, {"quantity": "the Fermi level's depth into the conduction band, in eV", "methods_and_checks": ["Plane-wave PAW calculations in VASP 6.6.1 (our patched build) of ordered supercells with the undoped lattice, on r²SCAN's structures (with rVV10 in a layered host), with no spin–orbit coupling. Our own script unfolds their bands onto the host's. The rise of the absorption edge, or of the Fermi level over the valence edge, missed our check: for 10 donors in oxides and GaN, HSE06's was always above the measured one, by a median of 0.24 eV, or 82%, and the meta-GGAs' by 0.23 to 0.29 eV. It had the right order in 39 of the 41 pairs of one lab's samples that differ by over 0.05 eV. Between two shapes of cell, for 120 donors and acceptors in r²SCAN, the dopant's effect on the Fermi level differed by a median of 0.006 eV (2% of its depth), and for one in ten by over 0.04 eV (9%). Its effect on the mass differed by under 4% of the mass for nine in ten."], "members": [{"member": "P", "r²SCAN": 0.25, "TASK": 0.294, "LAK": 0.221}, {"member": "As", "r²SCAN": 0.253, "TASK": 0.296, "LAK": 0.225}, {"member": "Sb", "r²SCAN": 0.257, "TASK": 0.302, "LAK": 0.229}, {"member": "Te", "note": "In TASK and LAK its carriers are neither clearly free nor clearly bound. In r²SCAN its effect on the Fermi level is uncertain. In TASK and LAK a band edge isn't well defined. In r²SCAN it mixes so much with the band that its mass is rough.", "r²SCAN": 0.303}, {"member": "Bi", "r²SCAN": 0.262, "TASK": 0.302, "LAK": 0.232}], "agreement": {"margin": 0.03, "all methods": {"on_each_member's_sign": {"agree": 4, "disagree": 0}, "on_each_pair's_order": {"agree": 0, "disagree": 0, "too_close_to_tell": 6}}, "TASK against r²SCAN": {"on_each_member's_sign": {"agree": 4, "disagree": 0}, "on_each_pair's_order": {"agree": 0, "disagree": 0, "too_close_to_tell": 6}, "mean_difference": 0.043, "mean_absolute_difference_as_percent_of_the_mean_size": 16.8, "mean_absolute_difference_in_changes_between_members_as_percent_of_their_mean_size": null}, "LAK against r²SCAN": {"on_each_member's_sign": {"agree": 4, "disagree": 0}, "on_each_pair's_order": {"agree": 0, "disagree": 0, "too_close_to_tell": 6}, "mean_difference": -0.0287, "mean_absolute_difference_as_percent_of_the_mean_size": 11.3, "mean_absolute_difference_in_changes_between_members_as_percent_of_their_mean_size": null}}}, {"quantity": "the electrons' optical mass, in free electron masses", "methods_and_checks": ["Plane-wave PAW calculations in VASP 6.6.1 (our patched build) of ordered supercells with the undoped lattice, on r²SCAN's structures (with rVV10 in a layered host), with no spin–orbit coupling. Our own script unfolds their bands onto the host's. The masses missed our check against measured plasma energies: for 10 pairs of host and dopant, HSE06's median error was 32%, and the meta-GGAs' 19 to 34%. In HSE06, Mo in In₂O₃ got no mass, and counts as a miss. P in Ge was within 1%, Sn in In₂O₃ about 10% too light, C in GaAs 45% too heavy, and Nb in SrTiO₃ 65% too light. Two labs' masses for Al in ZnO themselves differ by a factor of 1.8. Between two shapes of cell, for 120 donors and acceptors in r²SCAN, the dopant's effect on the Fermi level differed by a median of 0.006 eV (2% of its depth), and for one in ten by over 0.04 eV (9%). Its effect on the mass differed by under 4% of the mass for nine in ten."], "members": [{"member": "P", "r²SCAN": 0.439, "TASK": 0.451, "LAK": 0.457}, {"member": "As", "r²SCAN": 0.436, "TASK": 0.447, "LAK": 0.454}, {"member": "Sb", "r²SCAN": 0.432, "TASK": 0.441, "LAK": 0.447}, {"member": "Te", "note": "In TASK and LAK its carriers are neither clearly free nor clearly bound. In r²SCAN its effect on the Fermi level is uncertain. In TASK and LAK a band edge isn't well defined. In r²SCAN it mixes so much with the band that its mass is rough.", "r²SCAN": 0.473}, {"member": "Bi", "r²SCAN": 0.426, "TASK": 0.438, "LAK": 0.445}], "agreement": {"margin": 0.04, "all methods": {"on_each_member's_sign": {"agree": 4, "disagree": 0}, "on_each_pair's_order": {"agree": 0, "disagree": 0, "too_close_to_tell": 6}}, "TASK against r²SCAN": {"on_each_member's_sign": {"agree": 4, "disagree": 0}, "on_each_pair's_order": {"agree": 0, "disagree": 0, "too_close_to_tell": 6}, "mean_difference": 0.011, "mean_absolute_difference_as_percent_of_the_mean_size": 2.5, "mean_absolute_difference_in_changes_between_members_as_percent_of_their_mean_size": null}, "LAK against r²SCAN": {"on_each_member's_sign": {"agree": 4, "disagree": 0}, "on_each_pair's_order": {"agree": 0, "disagree": 0, "too_close_to_tell": 6}, "mean_difference": 0.0175, "mean_absolute_difference_as_percent_of_the_mean_size": 4.0, "mean_absolute_difference_in_changes_between_members_as_percent_of_their_mean_size": null}}}, {"quantity": "the electrons' optical mass over that of the undoped host's rigid bands with as many, less one, in %", "methods_and_checks": ["Plane-wave PAW calculations in VASP 6.6.1 (our patched build) of ordered supercells with the undoped lattice, on r²SCAN's structures (with rVV10 in a layered host), with no spin–orbit coupling. Our own script unfolds their bands onto the host's. Between two shapes of cell, for 120 donors and acceptors in r²SCAN, the dopant's effect on the Fermi level differed by a median of 0.006 eV (2% of its depth), and for one in ten by over 0.04 eV (9%). Its effect on the mass differed by under 4% of the mass for nine in ten."], "members": [{"member": "P", "r²SCAN": 1.0, "TASK": 1.0, "LAK": 2.0}, {"member": "As", "r²SCAN": 0.0, "TASK": 0.0, "LAK": 1.0}, {"member": "Sb", "r²SCAN": -1.0, "TASK": -1.0, "LAK": 0.0}, {"member": "Te", "note": "In TASK and LAK its carriers are neither clearly free nor clearly bound. In r²SCAN its effect on the Fermi level is uncertain. In TASK and LAK a band edge isn't well defined. In r²SCAN it mixes so much with the band that its mass is rough.", "r²SCAN": 10.0}, {"member": "Bi", "r²SCAN": -2.0, "TASK": -2.0, "LAK": -1.0}], "agreement": {"margin": 8.0, "all methods": {"on_each_member's_sign": {"agree": 0, "disagree": 0, "too_close_to_tell": 4}, "on_each_pair's_order": {"agree": 0, "disagree": 0, "too_close_to_tell": 6}}, "TASK against r²SCAN": {"on_each_member's_sign": {"agree": 0, "disagree": 0, "too_close_to_tell": 4}, "on_each_pair's_order": {"agree": 0, "disagree": 0, "too_close_to_tell": 6}, "mean_difference": 0.0, "mean_absolute_difference_as_percent_of_the_mean_size": null, "mean_absolute_difference_in_changes_between_members_as_percent_of_their_mean_size": null}, "LAK against r²SCAN": {"on_each_member's_sign": {"agree": 0, "disagree": 0, "too_close_to_tell": 4}, "on_each_pair's_order": {"agree": 0, "disagree": 0, "too_close_to_tell": 6}, "mean_difference": 1.0, "mean_absolute_difference_as_percent_of_the_mean_size": null, "mean_absolute_difference_in_changes_between_members_as_percent_of_their_mean_size": null}}}]}